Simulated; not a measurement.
{"formula": "CdIn2GeAs4", "space_group": "I-42m", "property": "point defect", "of": {"defect": "O on As's site"}, "method": {"name": "HSE06 supercell at one k-point, with the atoms held where r²SCAN+rVV10 left them after a search in PBEsol, and corrected for its size", "program": "VASP 6.6.1, with our DFT code for the band gap and the permittivities, and pydefect 0.10.1 for the correction", "known_error": "Twenty donors' levels were 0.13 eV from measured ones on average, but the eight deeper than 0.1 eV were 0.3 off and the worst 1.2."}, "notes": ["A shallow level's depth isn't the hybrid's own, since the model takes its mass and permittivity from the study in r²SCAN."], "caution": "Some of these results are doubtful; see the notes after them.", "values": {"host_band_gap_eV": 0.47, "stable_charges": [1, 0], "transition_levels": [{"charges": "+1/0", "above_valence_band_eV": 0.47, "below_conduction_band_eV": 0.0, "kind": "shallow donor"}]}, "structure": {"cell": {"a": 6.024, "c": 11.69}, "sites": [["Cd", "2a", 0, 0, 0], ["In", "4d", 0, 0.5, 0.25], ["Ge", "2b", 0, 0, 0.5], ["As", "8i", 0.235, 0.235, 0.3811]], "relaxed_in": "r²SCAN+rVV10", "starting_structure": "a calculated one from the Alexandria database"}, "ground_state": {"method": "r²SCAN+rVV10", "program": "our DFT code", "energy_above_hull_meV_per_atom": 6, "magnetic_order": "none"}, "notes_on_the_results": {"notes": ["Charges from +1 to −3 were calculated, in a supercell of 48 atoms whose images lie 11.2 Å apart. There, at one mean-value k-point, away from Γ, VASP relaxed 18 defect structures with PBEsol, and then, with r²SCAN+rVV10, the best at each charge that the defect held. A relaxation stops, often at its first step in the second functional, once it is predicted to gain under 4 meV more in the first or 8 meV in the second, and that gain is counted. One that runs out of steps may have up to 50 meV left. The size correction (after Kumagai and Oba) uses a static permittivity of 15.4 to 15.5 by axis, from our DFT code's perturbation theory with r²SCAN. That functional gives this crystal a direct gap of only 0.16 eV, so the permittivity is a rough one, from a coarse k-mesh that avoids the points of high symmetry.", "VASP then ran HSE06 on four of the defect's structures and on the perfect cell, with the atoms held. Those are the states that were stable in r²SCAN or might become so, and the hybrid hasn't tested any other charge. The valence-band top is the perfect cell's highest level, moved by r²SCAN's step from its k-point to the true top, and the gap of 0.5 eV is HSE06's by our DFT code.", "As the Fermi level rises through the gap, the defect's charge goes from +1 to 0. (+1/0) is shallow: no deeper state of its electron was found, and a hydrogen-like model with a calculated band mass of 0.051 free-electron masses binds it by under 0.01 eV. No negative state was found to be stable in the gap (though the crossing (+1/−1) lies only 0.20 eV inside the conduction band).", "Counting from the valence-band top, the study from r²SCAN+rVV10's energies, in the same gap, has (+1/0) shallow, under 0.01 eV from the conduction-band bottom by a hydrogen-like model.", "At a charge of +1, it has 1 Ge at 1.91 Å, 2 In at 2.38 Å and 1 Cd at 2.80 Å, where As had 1 Ge at 2.44 Å, 2 In at 2.63 Å and 1 Cd at 2.65 Å, and lies 0.3 Å off the site.", "With so narrow a gap in r²SCAN the bands are far from parabolic, so the band mass is rough, and so is a shallow level's depth. Only the nearest neighbours are listed, so longer bonds may be left out.", "The remaining notes are on the crystal's structure and ground state.", "In r²SCAN+rVV10, a gap as narrow as this crystal's is often half the real one, or less."]}, "run_times": {"this_property": ["Our DFT code, r²SCAN single point, 2 runs (8 atoms): 11 s (75 k-points) and 14 s (200 k-points) on 4 vCPUs (AMD EPYC).", "Our DFT code, r²SCAN single point with band energies, 5 runs (8 atoms, 5×5×5 k-mesh): from 8 s (bands at 4 k-points) to 22 s (bands at 70 k-points) on 4 vCPUs (AMD EPYC), summing to 64 s.", "Our DFT code, HSE06 single point (8 atoms, 75 k-points): 41 s on 16 vCPUs (AMD EPYC).", "Our DFT code, HSE06 single point with band energies (8 atoms, 75 k-points, bands at 3 k-points): 69 s on 16 vCPUs (AMD EPYC).", "Our DFT code, r²SCAN DFPT permittivity and Born charges with their ground state (8 atoms, 75 k-points): 11 min on 4 vCPUs (AMD EPYC).", "Our DFT code, r²SCAN DFPT Γ-point phonons with their ground state (8 atoms, 75 k-points): 10 min on 16 vCPUs (AMD EPYC).", "pydefect, finite-size charge corrections, 21 runs: 2 s each on 4 vCPUs, summing to 42 s.", "Its runs, timed or not, include those on the perfect crystal, and the semilocal search for the defect's structures."]}}